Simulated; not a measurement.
{"fragment": "CH3C(CH2)CH3", "formula": "C4H8", "face": "CsCl-type RuSi(110)", "about": "Part of a network of reactions for the thermal atomic layer deposition of RuSi on itself. The slab was cut from the crystal at rev-vdW-DF2's lattice (a = 2.931 Å), and is 6.3 Å thick, with its lowest 50% of atoms held and Ru and Si outermost. In rev-vdW-DF2 it had the lowest surface energy of 8 endings of 5 low-index faces that aren't polar, each in its smallest cell, at chemical potentials midway between those of the film's equilibria with its two neighbouring solids. In rev-vdW-DF2's tests of this slab with Cl, CO and an adatom, a finer k-mesh than the energies' moved an energy of adsorption by up to 0.03 eV (1.5%), a wider cell (where the site was the same) by 0.02 eV (1.1%), and more held layers by 0.04 eV (2.2%), where the percentages are of those energies' mean size. The film is taken to be this form of the crystal, though it may grow in another, or be amorphous.", "method": "Plane-wave PAW DFT. rev-vdW-DF2 made the structures and vibrations, from starts that learned potentials proposed, and r²SCAN+rVV10, optB88-vdW and RPBE are single points on those structures. optB88-vdW is close kin to rev-vdW-DF2, so their agreement shows little, and RPBE has no dispersion, so it binds large fragments too weakly. A star marks what is adsorbed. Each fragment is alone in its cell on a clean face, where a film that grows is crowded and rough. Energies are electronic, with no zero-point energy unless they say so. The slab is Ru32Si32, with its lowest 32 atoms held, in a cell of 0.97 nm² by 22.5 Å, with a dipole correction. Its k-mesh is 2×2 shifted for structures and 3×3 for energies, which are extrapolated from a Gaussian smearing of 0.2 eV. Each energy had a search for lower electronic states. rev-vdW-DF2's also tested for a magnet, and the other methods have spin only where it found one. Free molecules and solids were relaxed in rev-vdW-DF2 too, in cells and meshes of their own, and each method has one cutoff for them and the slab. Atoms count as bonded within 1.22 times the sum of their covalent radii plus 0.1 Å, and hollows of different stacking aren't told apart. Wavenumbers are with the slab held still, so by the reduced mass the stretch of a bond to one of its atoms is too low, by up to about half where that atom is much the lighter.", "search": "The learned potential PET-MAD relaxed 112 starts, which were made by docking it at random sites. It then tried 64 changes to the lowest. Another learned potential relaxed 144 more starts. DFT relaxed 3 of the proposed structures.", "known_errors": ["Against 9 binding energies of H, O and small molecules on Ru, Rh and Ir, derived from measurements, the mean absolute error was 0.33 eV (29% of the mean size) in rev-vdW-DF2, 0.49 (43%) in r²SCAN+rVV10, 0.33 (29%) in optB88-vdW and 0.29 (25%) in RPBE. In rev-vdW-DF2, all of them were too strong. RPBE's error is mostly that of NH₃ and two alkanes, which it binds too weakly or not at all. In rev-vdW-DF2, 7 differences between them of over 0.2 eV (0.61 on average) were 25% off, and 100% had the right sign. So rev-vdW-DF2 missed our pass mark (0.2 eV and 25%, with differences under 50% off and 85% right in sign). Trends between faces are barely tested. No measured case had a halogen, a precursor or a large ligand, or was on Mo or a compound.", "A random 75 early fragments were searched again, about three times as hard and from another seed. In rev-vdW-DF2 that found a state over 0.1 eV lower (3% of a mean formation energy) in 6 of them, by at most 0.8 eV. The larger ones among them had had about 50 to 65 starts on PET-MAD, where later ones have 112."], "adsorption_energy_eV": {"reaction": "CH3C(CH2)CH3(g) → CH3C(CH2)CH3*", "rev-vdW-DF2": -0.83, "r²SCAN+rVV10": -0.95, "optB88-vdW": -0.82, "RPBE": 0.25, "range": "1.20 eV, 168% of their mean size (0.13 eV without RPBE)", "signs": "differ, but only by RPBE's"}, "formation_energy_eV": {"reaction": "4 CH4(g) → CH3C(CH2)CH3* + 4 H2(g)", "rev-vdW-DF2": 2.46, "r²SCAN+rVV10": 2.75, "optB88-vdW": 2.45, "RPBE": 3.93, "range": "1.48 eV, 51% of their mean size (0.30 eV without RPBE)", "signs": "agree"}, "desorption": {"about": "Whole, by detailed balance with an ideal gas, assuming that every collision sticks with no barrier, on 15 sites a nm². It may react sooner. The adsorbate's atoms vibrate harmonically on a rigid slab, with imaginary modes and those under 50 cm⁻¹ raised to that, which understates the entropy of what is loosely bound.", "°C": [200, 300, 400], "rev-vdW-DF2_zero_point_change_on_adsorbing_eV": 0.04, "free_energy_of_adsorption_at_10_Pa_eV": {"rev-vdW-DF2": [0.47, 0.73, 0.98], "r²SCAN+rVV10": [0.35, 0.61, 0.87], "optB88-vdW": [0.48, 0.74, 1.0]}, "log10_rate_constant_per_s": {"rev-vdW-DF2": [9.0, 10.4, 11.3], "r²SCAN+rVV10": [7.8, 9.4, 10.5], "optB88-vdW": [9.1, 10.5, 11.4], "range": [1.3, 1.1, 0.9]}, "unbound_at_this_structure_or_too_weakly_bound_for_a_rate_in": ["RPBE"]}, "in_rev-vdW-DF2": {"bonded": "C to 1 Ru (×2)", "bonds_to_the_slab_Å": {"C1–Ru(s)": [2.29], "C4–Ru(s)": [2.47]}, "own_bonds_Å": {"C1–C4": 1.4, "C4–C5": 1.51, "C4–C9": 1.51}, "bader_charge_e": -0.06, "bader_charges_e": {"C1": -0.14, "C4": -0.06, "C5": 0.02, "C9": 0.02}, "work_function_eV": {"clean": 5.14, "with_it": 4.36}, "d_band_centre_of_the_bonded_atoms_when_clean_eV": -1.33, "largest_move_of_a_slab_atom_Å": 0.24, "wavenumbers_cm-1": "54 77 87 137 211 255 267 322 381 399 454 785 786 908 934 947 1004 1022 1035 1241 1339 1348 1360 1407 1420 1422 1436 1490 2895 2904 2951 2957 2999 3001 3006 3086", "structure_Å": "C1 0.00 0.00 2.25; H2 0.62 0.88 2.44; H3 -1.07 0.15 2.43; C4 0.56 -1.27 2.47; C5 -0.33 -2.41 2.91; H6 -1.33 -2.37 2.45; H7 -0.46 -2.34 4.01; H8 0.12 -3.39 2.71; C9 1.97 -1.37 2.99; H10 1.92 -1.46 4.09; H11 2.49 -2.27 2.63; H12 2.58 -0.49 2.74; Ru(s) 0.32 -0.68 0.09"}, "run_times": ["a search for a fragment's poses with the learned potential PET-MAD (76 atoms): 386 s on 16 vCPUs (AMD EPYC).", "relaxations with a learned potential, and not DFT (76 atoms): 24 s on one shared H100.", "rev-vdW-DF2 relaxation of a slab, 4 runs (64 to 76 atoms): 22 to 153 s each on 16 vCPUs (AMD EPYC, Intel Xeon).", "rev-vdW-DF2 single point on a slab, with a search for lower electronic states, 3 runs (64 to 76 atoms): 13 to 216 s each on 16 vCPUs (AMD EPYC).", "r²SCAN+rVV10 single point on a slab, with a search for lower electronic states, 2 runs (64 to 76 atoms): 57 to 137 s each on 16 vCPUs (AMD EPYC).", "optB88-vdW single point on a slab, with a search for lower electronic states, 2 runs (64 to 76 atoms): 25 to 37 s each on 16 vCPUs (AMD EPYC).", "RPBE single point on a slab, with a search for lower electronic states, 2 runs (64 to 76 atoms): 15 to 24 s each on 16 vCPUs (AMD EPYC).", "rev-vdW-DF2 force constants of an adsorbate by finite differences in the DFT code, 2 runs (76 atoms): 444 to 447 s each on 16 vCPUs (AMD EPYC)."]}